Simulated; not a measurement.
{"formula": "AgTaO2F2", "space_group": "P2_1/m", "property": "Bader charges", "method": {"name": "r²SCAN, with Bader's analysis of the density", "program": "our DFT code", "known_error": "In our tests on over 100 crystals, our DFT code's and VASP's mean charges of an element differed by 0.01 e in the median, and by about 0.3 e at most, in perchlorates, where our DFT code's match a calculation with all the electrons."}, "notes": ["Sites are numbered by element in the order of the structure's list, and are given only where an element's atoms differ by 0.05 e or more.", "A Bader charge is not an oxidation state: in a salt it's usually smaller, and in an alloy it also counts how the atoms share the space.", "Our own script averages the atoms' charges, and gives any maximum of the density on a bond between two like atoms of a non-metal or metalloid to those atoms.", "The values leave out spin–orbit coupling.", "The remaining notes are on the crystal's structure and ground state.", "r²SCAN puts Cu's and Ag's filled d levels too high, so such a compound's gap is typically 0.8 to 1.5 eV too narrow, and can close."], "caution": "The crystal's structure or ground state is in some doubt; see the notes after the results.", "structure": {"cell": {"a": 6.184, "b": 3.795, "c": 7.375, "beta": 86.86}, "sites": [["Ag", "2e", 0.1228, 0.25, 0.3874], ["Ta", "2e", 0.3448, 0.25, 0.8616], ["O", "2e", 0.1549, 0.25, 0.6881], ["O", "2e", 0.5944, 0.25, 0.0902], ["F", "2e", 0.1421, 0.25, 1.0703], ["F", "2e", 0.6052, 0.25, 0.6981]], "relaxed_in": "r²SCAN", "starting_structure": "a calculated one from the Open Quantum Materials Database"}, "values": {"mean_charges_e": {"Ag": 0.77, "Ta": 3.05, "O": -1.19, "F": -0.72}, "charges_of_unlike_sites_e": {"O1": -1.09, "O2": -1.28}, "mean_basin_volumes_Å3": {"Ag": 18.8, "Ta": 9.5, "O": 14.5, "F": 14.4}}, "ground_state": {"method": "r²SCAN", "program": "our DFT code", "energy_above_hull_meV_per_atom": 19, "magnetic_order": "none"}, "notes_on_the_results": {"notes": ["The remaining notes are on the crystal's structure and ground state.", "The crystal's relaxation moved far from the starting structure."]}, "run_times": {"this_property": ["Our DFT code, r²SCAN single point with Bader charges (12 atoms, 210 k-points): 19 s on 4 vCPUs (AMD EPYC)."]}}